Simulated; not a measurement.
{"material": "amorphous SiO₂/largely crystalline HfO₂ with an oxide layer of 75% Eu and 25% Pr", "family": "dipole layers between amorphous silica and largely crystalline hafnia", "design": {"dopant": "Eu", "codopant": "Pr", "share": 25}, "added_cations_1e14_per_cm2": {"Eu": 5.44, "Pr": 1.81}, "method": "Learned potentials made this structure. NEP89 quenched the two films, and PET-MAD relaxed them, and then, with every mass set to 25 u, melted the middle of the stack at 5000 K, held it at 3200 K for 4.5 ps, cooled it to 1400 K in 9 ps and then to 100 K, and relaxed it. r²SCAN in VASP at 420 eV (PAW, Γ point, dipole correction) then relaxed it for up to 12 steps, towards 0.12 eV/Å. Atoms tagged 0 stayed where the potentials put them, and those tagged 2 moved as one body. A threshold shift is the vacuum step of a blank, which is the same stack with a layer of HfO₂, less this stack's. The learned potential is poor for open 4f shells, so it melted Y in place of Eu, and only the DFT relaxation tells the two apart. There Eu is trivalent, with its 4f electrons held in the core, so their levels are left out of the gap. The learned potential is poor for open 4f shells, so it melted La in place of Pr, and only the DFT relaxation tells the two apart. There Pr is trivalent, with its 4f electrons held in the core, so their levels are left out of the gap. Our DFT code has no PAW file of Eu, Gd or Yb with 4f in the core, so VASP calculated these cells. The undoped ones are our DFT code's.", "check_against_measurements": "This method missed its check: for six elements, differences between mean shifts were 0.32 V off, where 0.25 was allowed and predicting no change gives 0.44. That supports a large change's direction, and not its size. The other quantities are unchecked. No measured shift was compared for Eu. No measured shift was compared for Pr.", "limits": "There is no silicon channel, gate metal or fixed charge, and the layer was put at the interface by hand. The potentials have no explicit long-range electrostatics. PET-MAD's energies favour large dipoles more than r²SCAN's do, so it probably exaggerates differences between layers. The slab's free faces can set its gap. The melt's height is fixed by an assumed volume for each oxide, which the added thickness mostly repeats.", "note": "This is one small glass. Its step scatters from glass to glass by 0.6 to 1.2 V, depending on the layer, so only the mean of many is a prediction. A state's shares are of its weight inside VASP's PAW spheres, and another division would give other shares.", "caution": "Some of these results are doubtful; see the notes after them.", "zero_of_the_shifts": "The blank only adds HfO₂ to HfO₂, which should shift nothing, yet its vacuum step lies 0.26 ± 0.05 V from that of the stack with no layer, for an unknown cause. So the zero of these shifts is unsure by about that much, and those from the blank were mostly more negative than the measured ones.", "threshold_shift_of_all_cells_V": {"mean": -0.383, "standard_error": 0.066, "cells": 128, "mean_from_the_stack_with_no_layer": -0.118}, "r2SCAN": {"vacuum_step_hafnia_less_silica_eV": -0.927, "slab_gap_eV": 4.537, "highest_filled_state_shares": {"Si": 0.0, "O": 0.94, "Hf": 0.05, "Eu": 0.0, "Pr": 0.0}, "lowest_empty_state_shares": {"Si": 0.14, "O": 0.32, "Hf": 0.09, "Eu": 0.36, "Pr": 0.1}, "threshold_shift_V": -1.475, "largest_force_left_eV_per_angstrom": 0.189, "dopants": {"Eu": {"effective_coordination_number": 5.7, "oxygen_bond_angstrom": 2.319, "share_of_its_oxygens_on_Si": 0.78, "share_of_its_oxygens_on_Hf": 0.37}, "Pr": {"effective_coordination_number": 6.56, "oxygen_bond_angstrom": 2.454, "share_of_its_oxygens_on_Si": 0.43, "share_of_its_oxygens_on_Hf": 0.64}}, "Si_O_Si_bridges": 38, "oxygens_on_one_Si": 20, "O_O_bonds": 0}, "structure_from_the_learned_potentials": {"cell_angstrom": [10.5, 10.5, 29.0], "elements": "Si O O O O O Si Si Si O O Si O O O O Si O Si O O Si Si O O O Si O O Si O O Si Si O Si O Si O O Si Si Si O O O O O Si O O O O O O O O O Si O O O Si O Si O Si O O O Si O Hf Hf Hf O O O O O O O O O O O O Hf Hf Hf O O Hf Hf Hf O Hf Hf O Hf Hf O O O O O Hf O O O Hf Hf O Hf O O O Hf O Hf O O O O O O O O Hf O O O O O O Hf Hf Hf O Hf O O O O O O Eu O Eu O O O Eu O O Pr O Pr Eu Eu O Eu O O", "tags": "11100010111010010101100000010100011110001100100101010010101101101001010122221122211221111112112221212121112211112111221221111222221221212221112211111111111111111111", "positions_angstrom": [[9.909, 6.071, 10.954], [9.102, 5.435, 9.682], [4.023, 2.368, 11.218], [1.648, 9.165, 5.424], [3.771, 7.743, 5.046], [7.476, 1.032, 5.687], [3.642, 3.467, 12.359], [8.667, 5.42, 8.1], [10.135, 4.997, 13.711], [2.577, 10.483, 11.574], [2.932, 4.718, 11.488], [5.131, 8.196, 5.833], [0.965, 5.861, 14.124], [7.151, 5.95, 7.98], [3.136, 3.356, 6.989], [5.99, 6.632, 13.183], [9.757, 3.975, 6.077], [8.847, 5.893, 14.26], [4.71, 3.02, 6.961], [9.931, 4.913, 12.093], [1.975, 4.469, 9.073], [0.182, 9.459, 6.04], [2.316, 7.725, 5.742], [6.136, 0.165, 7.709], [9.752, 8.157, 5.702], [8.655, 4.036, 7.266], [6.038, 0.501, 6.149], [5.471, 5.163, 15.49], [9.465, 2.635, 5.272], [10.479, 10.047, 13.874], [4.958, 1.707, 6.023], [1.26, 6.576, 5.323], [10.224, 6.617, 5.887], [2.298, 5.678, 15.07], [2.412, 4.197, 15.685], [5.048, 5.633, 13.971], [4.814, 0.256, 12.663], [5.891, 5.716, 6.991], [1.317, 1.88, 8.29], [0.708, 3.971, 6.794], [5.768, 1.248, 8.957], [2.38, 5.576, 10.207], [0.189, 0.71, 8.449], [9.818, 6.382, 7.459], [8.226, 5.136, 17.025], [0.458, 9.828, 7.615], [9.933, 0.17, 5.324], [10.095, 3.584, 14.382], [9.016, 1.282, 6.04], [1.007, 6.426, 10.598], [6.062, 6.858, 5.817], [10.392, 0.258, 9.96], [9.345, 1.273, 7.661], [4.539, 5.926, 7.882], [3.276, 6.919, 9.709], [2.402, 7.455, 7.352], [3.9, 4.913, 18.518], [9.585, 5.311, 5.149], [3.973, 0.739, 11.26], [7.284, 1.402, 13.02], [4.741, 8.423, 7.403], [2.703, 9.551, 16.078], [6.44, 0.042, 12.98], [5.104, 2.772, 8.505], [8.554, 6.24, 15.871], [5.697, 9.625, 5.326], [1.774, 3.389, 7.86], [7.151, 9.604, 11.851], [5.662, 4.224, 6.391], [3.509, 6.166, 14.099], [3.788, 7.325, 8.159], [7.079, 1.554, 9.788], [4.393, 4.573, 23.514], [7.893, 9.826, 23.533], [6.143, 1.909, 22.418], [7.893, 0.794, 22.14], [1.25, 9.016, 13.631], [6.293, 4.586, 19.488], [6.144, 8.531, 23.902], [4.394, 3.32, 21.93], [7.896, 8.575, 21.947], [7.887, 2.101, 18.424], [4.266, 7.607, 18.212], [6.141, 5.72, 23.947], [6.14, 0.474, 23.954], [4.567, 10.15, 18.119], [2.63, 2.633, 20.222], [2.627, 6.419, 18.402], [4.472, 8.828, 19.787], [7.81, 10.478, 15.925], [6.244, 9.988, 19.942], [4.393, 0.793, 22.132], [9.726, 6.226, 18.54], [0.788, 3.394, 19.767], [4.392, 9.827, 23.529], [0.892, 0.794, 22.133], [0.893, 4.574, 23.52], [7.827, 3.43, 19.877], [4.395, 8.572, 21.946], [6.132, 0.926, 18.446], [7.891, 4.573, 23.518], [2.997, 2.529, 13.523], [2.643, 0.477, 23.95], [9.444, 9.327, 14.899], [9.982, 6.721, 16.474], [8.032, 7.336, 18.438], [2.644, 7.163, 22.427], [9.639, 3.281, 23.893], [0.689, 2.244, 18.112], [2.271, 6.698, 16.344], [4.492, 3.456, 19.745], [0.871, 8.916, 19.86], [9.646, 8.533, 23.903], [7.845, 8.709, 19.836], [9.408, 4.617, 19.725], [1.108, 5.052, 18.692], [7.893, 6.048, 22.134], [9.642, 1.912, 22.422], [2.606, 9.948, 19.699], [9.644, 7.164, 22.428], [2.645, 5.722, 23.948], [9.586, 9.938, 19.878], [4.607, 2.296, 18.124], [9.723, 7.386, 20.321], [7.443, 7.388, 15.684], [2.644, 3.281, 23.885], [0.888, 3.321, 21.936], [9.644, 0.476, 23.954], [2.643, 1.91, 22.416], [7.892, 3.321, 21.933], [2.629, 7.374, 20.273], [9.643, 5.721, 23.948], [0.894, 6.046, 22.134], [0.852, 7.613, 18.342], [0.893, 8.572, 21.946], [9.61, 0.914, 18.41], [0.893, 9.828, 23.529], [6.144, 7.164, 22.426], [6.142, 3.279, 23.887], [2.732, 0.268, 17.632], [6.106, 7.496, 20.296], [9.334, 1.172, 16.363], [4.394, 6.046, 22.129], [2.643, 8.534, 23.9], [6.278, 1.167, 16.325], [4.896, 4.171, 13.165], [2.818, 0.255, 14.146], [4.678, 0.367, 9.852], [0.728, 2.568, 15.818], [6.079, 2.124, 20.293], [7.841, 10.017, 17.871], [0.731, 10.088, 17.849], [0.832, 8.426, 16.2], [9.867, 10.193, 12.412], [6.634, 9.683, 14.352], [6.076, 6.205, 17.722], [9.704, 2.1, 20.271], [4.591, 2.994, 15.731], [7.688, 7.828, 13.364], [8.437, 0.885, 11.209], [9.436, 7.492, 11.563], [0.818, 9.047, 11.271], [2.789, 1.572, 16.093], [0.723, 0.857, 14.411]]}, "structure_after_r2SCAN": {"cell_angstrom": [10.5, 10.5, 29.0], "elements": "Si O O O O O Si Si Si O O Si O O O O Si O Si O O Si Si O O O Si O O Si O O Si Si O Si O Si O O Si Si Si O O O O O Si O O O O O O O O O Si O O O Si O Si O Si O O O Si O Hf Hf Hf O O O O O O O O O O O O Hf Hf Hf O O Hf Hf Hf O Hf Hf O Hf Hf O O O O O Hf O O O Hf Hf O Hf O O O Hf O Hf O O O O O O O O Hf O O O O O O Hf Hf Hf O Hf O O O O O O Eu O Eu O O O Eu O O Pr O Pr Eu Eu O Eu O O", "tags": "11100010111010010101100000010100011110001100100101010010101101101001010122221122211221111112112221212121112211112111221221111222221221212221112211111111111111111111", "positions_angstrom": [[9.845, 6.185, 10.873], [9.063, 5.417, 9.669], [3.914, 2.563, 11.134], [1.648, 9.165, 5.424], [3.771, 7.743, 5.046], [7.476, 1.032, 5.687], [3.559, 3.651, 12.306], [8.667, 5.42, 8.1], [10.027, 5.251, 13.643], [2.56, 10.62, 11.535], [2.791, 4.873, 11.486], [5.131, 8.196, 5.833], [0.855, 6.132, 14.001], [7.151, 5.95, 7.98], [3.136, 3.356, 6.989], [5.88, 6.87, 13.008], [9.757, 3.975, 6.077], [8.753, 6.16, 14.17], [4.71, 3.02, 6.961], [9.871, 5.071, 12.035], [1.949, 4.495, 9.055], [0.182, 9.459, 6.04], [2.316, 7.725, 5.742], [6.136, 0.165, 7.709], [9.752, 8.157, 5.702], [8.655, 4.036, 7.266], [6.038, 0.501, 6.149], [5.329, 5.502, 15.394], [9.465, 2.635, 5.272], [10.346, 10.273, 13.781], [4.958, 1.707, 6.023], [1.26, 6.576, 5.323], [10.224, 6.617, 5.887], [2.199, 6.012, 14.94], [2.339, 4.524, 15.524], [4.934, 5.92, 13.856], [4.781, 0.593, 12.629], [5.891, 5.716, 6.991], [1.317, 1.88, 8.29], [0.708, 3.971, 6.794], [5.784, 1.268, 8.946], [2.303, 5.656, 10.153], [0.189, 0.71, 8.449], [9.818, 6.382, 7.459], [8.124, 5.432, 16.967], [0.458, 9.828, 7.615], [9.933, 0.17, 5.324], [9.914, 3.834, 14.286], [9.016, 1.282, 6.04], [0.928, 6.526, 10.465], [6.062, 6.858, 5.817], [10.396, 0.334, 9.965], [9.345, 1.273, 7.661], [4.539, 5.926, 7.882], [3.258, 6.964, 9.694], [2.402, 7.455, 7.352], [3.746, 5.287, 18.34], [9.585, 5.311, 5.149], [3.922, 0.931, 11.215], [7.293, 1.651, 13.172], [4.741, 8.423, 7.403], [2.659, 9.832, 16.069], [6.38, 0.334, 12.972], [5.104, 2.772, 8.505], [8.439, 6.501, 15.783], [5.697, 9.625, 5.326], [1.774, 3.389, 7.86], [7.087, 9.964, 11.807], [5.662, 4.224, 6.391], [3.403, 6.504, 13.95], [3.788, 7.325, 8.159], [7.098, 1.632, 9.742], [4.252, 5.052, 23.338], [7.753, 10.305, 23.356], [6.002, 2.388, 22.241], [7.752, 1.273, 21.964], [1.108, 9.208, 13.621], [6.14, 4.96, 19.259], [6.004, 9.01, 23.725], [4.254, 3.799, 21.753], [7.756, 9.054, 21.771], [7.755, 2.481, 18.29], [4.152, 7.97, 18.072], [6.0, 6.2, 23.771], [5.999, 0.954, 23.777], [4.538, 10.471, 17.964], [2.476, 3.059, 20.074], [2.512, 6.82, 18.264], [4.385, 9.204, 19.634], [7.667, 10.932, 15.784], [6.14, 10.414, 19.824], [4.252, 1.272, 21.956], [9.6, 6.635, 18.441], [0.631, 3.839, 19.634], [4.252, 10.306, 23.353], [0.752, 1.273, 21.957], [0.752, 5.054, 23.343], [7.685, 3.856, 19.701], [4.255, 9.052, 21.77], [6.012, 1.323, 18.332], [7.751, 5.052, 23.342], [2.942, 2.726, 13.481], [2.502, 0.956, 23.774], [9.26, 9.667, 14.826], [9.858, 7.031, 16.37], [7.899, 7.731, 18.292], [2.504, 7.642, 22.25], [9.499, 3.76, 23.716], [0.495, 2.718, 17.986], [2.134, 7.026, 16.212], [4.331, 3.847, 19.566], [0.764, 9.362, 19.702], [9.505, 9.013, 23.727], [7.729, 9.138, 19.661], [9.263, 5.041, 19.609], [0.98, 5.509, 18.636], [7.753, 6.528, 21.958], [9.502, 2.391, 22.245], [2.544, 10.347, 19.56], [9.504, 7.643, 22.251], [2.504, 6.201, 23.771], [9.458, 10.362, 19.703], [4.391, 2.593, 18.006], [9.59, 7.845, 20.161], [7.289, 7.601, 15.569], [2.504, 3.761, 23.709], [0.748, 3.8, 21.759], [9.504, 0.956, 23.778], [2.502, 2.389, 22.24], [7.752, 3.8, 21.756], [2.506, 7.809, 20.117], [9.502, 6.201, 23.771], [0.754, 6.525, 21.957], [0.73, 8.024, 18.225], [0.753, 9.051, 21.769], [9.487, 1.346, 18.28], [0.752, 10.307, 23.352], [6.003, 7.643, 22.25], [6.001, 3.758, 23.71], [2.719, 0.627, 17.552], [5.988, 7.92, 20.135], [9.234, 1.535, 16.239], [4.254, 6.525, 21.952], [2.502, 9.013, 23.723], [6.138, 1.604, 16.196], [4.786, 4.412, 13.112], [2.784, 0.426, 14.095], [4.666, 0.47, 9.857], [0.66, 2.858, 15.695], [5.94, 2.561, 20.126], [7.691, 10.421, 17.71], [0.674, 10.558, 17.773], [0.678, 8.821, 16.118], [9.73, 10.26, 12.317], [6.477, 9.938, 14.327], [5.951, 6.582, 17.549], [9.55, 2.541, 20.125], [4.462, 3.318, 15.6], [7.603, 8.099, 13.259], [8.493, 1.294, 11.272], [9.353, 7.616, 11.417], [0.785, 9.11, 11.233], [2.712, 1.845, 15.969], [0.618, 1.094, 14.244]]}, "notes_on_the_results": {"known_limit": "Where our DFT code holds a lanthanide's 4f shell in the core, it uses pslibrary's PAW files with an added f projector. That projector was set by agreement with VASP, so a repeat in VASP isn't wholly independent. "}, "run_times": ["melt and quench of 2 cells with the learned potential PET-MAD, 64 runs (164 atoms): 2,054 to 5,279 s each on 4 vCPUs (AMD EPYC, Intel Xeon).", "r²SCAN relaxation in VASP, 128 runs (164 atoms): 1,186 to 5,922 s each on 16 vCPUs (AMD EPYC, Intel Xeon).", "HSE06 single point in VASP, 4 runs (164 atoms): 1,214 to 2,394 s each on 16 vCPUs (AMD EPYC)."]}